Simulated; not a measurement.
{"formula": "NbCo2Al3", "space_group": "P4/mmm", "property": "relaxed structure and formation energy", "method": {"name": "r²SCAN", "program": "dft", "known_error": "On magnetic metals in our tests, it missed measured formation enthalpies by 0.08 eV per atom and volumes by 2% on average. Its competing phases and elements may have used any of our builds. Put on one zero, their energies agreed within 0.13 meV per atom in nine of ten, but about one magnetic run in fifty ended in another state."}, "notes": ["A learned potential took the relaxation's first steps, and DFT finished it. No distortion of lower symmetry was looked for, except any that an order of spins or orbitals brings, so the crystal may be unstable against one.", "The hull is built from a list of measured and predicted phases of these elements, in the same method. Most of those were relaxed by a learned potential and then loosely by DFT, which in a few left the potential's cell as it was.", "In our tests the cohesive energies of 22 transition metals missed by 0.4 eV per atom on average, and a compound carries its elements' errors in proportion.", "The states at the Fermi level are averaged over about 0.1 eV.", "A label such as Al1 counts that element's sites, in the structure's order.", "The formation energy is relative to bcc Nb, ferromagnetic fcc Co (lower in r²SCAN than its usual form) and fcc Al.", "Our list of phases has no other structure of this formula, so none was compared.", "r²SCAN puts the magnetic metals Cr, Fe and Co too low in energy beside many of their compounds, so one that has been made can seem unstable, most of all where that element is among its competing phases. In our tests, the formation energies of CoSb, Co₂P, Zr₂Co, HfCo₂, FeGe, FeSi and Cr₃Si lay about 0.1 to 0.2 eV per atom above measured ones, but those of Pt's alloys with Cr or Fe (CrPt₃, FePt, FePt₃ and Fe₃Pt) lay about as far below.", "r²SCAN can give a metal moments that are too large, or that the real one lacks, and can choose the wrong order."], "caution": "Some of these results are doubtful; see the notes after them.", "values": {"formation_energy_eV_per_atom": -0.48, "energy_above_hull_meV_per_atom": 25, "cohesive_energy_eV_per_atom": 4.92, "band_gap_eV": 0.0, "states_at_fermi_level_per_eV_per_atom": 0.3, "unenhanced_sommerfeld_coefficient_mJ_per_K2_per_mol_of_atoms": 0.71, "density_g_per_cm3": 6.15, "volume_Å3_per_atom": 13.13, "magnetic_order": "antiferromagnetic", "kind_of_order_is_decided_in_this_method": true, "net_moment_μB_per_formula_unit": 0.0, "dimensions_of_bonding": 3, "is_polar": false, "nearest_neighbours_Å": {"Co–Al": 2.44, "Nb–Nb": 2.85}, "neighbours": {"Nb": "4 Nb at 2.85 Å and 8 Al at 2.86 Å [cuboctahedron]", "Co": "8 Al (4 at 2.44 and 4 at 2.47 Å) and 5 Co at 2.85 Å", "Al1": "8 Co at 2.47 Å and 6 Al (2 at 2.80 and 4 at 2.85 Å)", "Al2": "4 Co at 2.44 Å, 5 Al (1 at 2.80 and 4 at 2.85 Å) and 4 Nb at 2.86 Å"}, "shortest_distances_of_other_pairs_Å": {"Nb–Co": 3.41}, "lowest_mixture_of_other_formulas": [{"formula": "CoAl", "space_group": "Pm-3m", "share_of_atoms": 0.5, "formation_energy_eV_per_atom": -0.537, "structure_is_from": "the Materials Project"}, {"formula": "Nb2CoAl3", "space_group": "P6_3/mmc", "share_of_atoms": 0.5, "formation_energy_eV_per_atom": -0.472, "structure_is_by_analogy": true}], "energy_above_that_mixture_meV_per_atom": 25}, "structure": {"cell": {"a": 2.853, "c": 9.675}, "sites": [["Nb", "1a", 0, 0, 0], ["Co", "2g", 0, 0, 0.3526], ["Al", "1d", 0.5, 0.5, 0.5], ["Al", "2h", 0.5, 0.5, 0.2102]], "relaxed_in": "r²SCAN", "before_relaxation": {"source": "a calculated one from the Alexandria database", "space_group": "P4/mmm", "cell": {"a": 2.868, "c": 9.715}, "sites": [["Nb", "1a", 0, 0, 0], ["Co", "2g", 0, 0, 0.3528], ["Al", "1d", 0.5, 0.5, 0.5], ["Al", "2h", 0.5, 0.5, 0.2086]]}}, "notes_on_the_results": {"notes": ["In its magnetic order, a distortion strains the crystal by up to 0.7%, which is averaged out in the structure that is given.", "Its electrons could fill whole bands, but these overlap the next by at least 0.75 eV."]}, "run_times": {"relaxation_and_ground_state": ["The learned potential PET-OMat, first guess at the structure, which DFT may not use (6 atoms): 7 s on 4 vCPUs (Intel Xeon).", "r²SCAN single point, 16 runs: from 5 s (6 atoms, 392 k-points, light settings) to 19 s (12 atoms, 200 k-points, spin-polarised, light settings) on 4 vCPUs (AMD EPYC), summing to 3.2 min.", "r²SCAN single point, 2 runs (spin-polarised): 14 s (12 atoms, 540 k-points) and 17 s (24 atoms, 108 k-points, light settings) on 16 vCPUs (AMD EPYC).", "r²SCAN relaxation, 3 runs (spin-polarised): from 9 s (6 atoms, 486 k-points, 5 steps) to 16 s (12 atoms, 264 k-points, 5 steps) on 16 vCPUs (AMD EPYC), summing to 37 s.", "r²SCAN single point, 2 runs (12 atoms, spin-polarised, light settings): 18 s (196 k-points) and 22 s (200 k-points) on 4 vCPUs (AMD EPYC).", "r²SCAN single point with band energies (12 atoms, 540 k-points, bands at 252 k-points, spin-polarised): 21 s on 16 vCPUs (AMD EPYC).", "Together these used 40 vCPU-minutes."]}}